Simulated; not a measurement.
{"formula": "NaTl3Cl6", "space_group": "P2_1/c", "property": "effective masses", "method": {"name": "r²SCAN+rVV10 without spin–orbit coupling or phonons, as the bare bands' conductivity masses, averaged over each edge's carriers at 300 K", "program": "The DFT code and BoltzTraP2 26.3.1", "known_error": "In our tests against HSE06 with spin–orbit coupling, r²SCAN's mean masses were 8% off for the electrons of 12 semiconductors and 13% off for the holes of nine, which were mostly too light."}, "notes": ["A carrier's mass is the harmonic mean over directions.", "The distance to the next band is the least at one k-point, among the states within 0.1 eV of the edge.", "Coordinates of k are in the reciprocal axes of the conventional cell.", "The remaining notes are on the crystal's structure and ground state.", "The gap of a halide in r²SCAN+rVV10 is typically 25 to 35% too narrow, by our tests."], "structure": {"cell": {"a": 7.05, "b": 7.496, "c": 12.489, "beta": 123.75}, "sites": [["Na", "2a", 0, 0, 0], ["Tl", "2d", 0.5, 0, 0.5], ["Tl", "4e", 0.2254, 0.0747, 0.7502], ["Cl", "4e", 0.1567, 0.1859, 0.4615], ["Cl", "4e", 0.279, 0.7042, 0.4622], ["Cl", "4e", 0.3387, 0.0092, 0.2556]], "relaxed_in": "r²SCAN+rVV10", "starting_structure": "a calculated one from the Alexandria database"}, "values": {"electron_mass_mₑ": 1.3, "electron_masses_by_direction_mₑ": {"at 6° from the normal to the ab plane": 1.2, "along b": 1.3, "at 6° from a": 1.5}, "electron_density_of_states_mass_mₑ": 1.3, "effective_density_of_conduction_states_at_300_K_per_cm3": 3.5e+19, "conduction_bottom_at": "Γ", "distance_to_the_next_conduction_band_eV": 0.31, "hole_mass_mₑ": 2.4, "hole_masses_by_direction_mₑ": {"at 3° from the normal to the ab plane": 1.4, "along b": 2.8, "at 3° from a": 5.6}, "hole_density_of_states_mass_mₑ": 5.0, "effective_density_of_valence_states_at_300_K_per_cm3": 2.8e+20, "valence_top_at": "near k = (0.08, 0.41, −0.08)", "distance_to_the_next_valence_band_eV": 0.0}, "ground_state": {"method": "r²SCAN+rVV10", "program": "dft", "energy_above_hull_meV_per_atom": 1, "magnetic_order": "none"}, "run_times": {"this_property": ["r²SCAN+rVV10 single point with band energies, 6 runs (20 atoms, 24 k-points): from 11 s (bands at 33 k-points) to 64 s (bands at 320 k-points) on 16 vCPUs (Intel Xeon), summing to 3.1 min.", "r²SCAN+rVV10 single point with band energies (20 atoms, 24 k-points, bands at 1 k-point): 27 s on 4 vCPUs (Intel Xeon).", "BoltzTraP2, band interpolation and Boltzmann transport (20 atoms, 6 bands, 524 irreducible k-points): 10 s on 4 vCPUs (AMD EPYC).", "Together these used 53 vCPU-minutes."]}}